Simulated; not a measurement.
{"formula": "CdHf(PO4)2", "space_group": "C2/m", "property": "orbital make-up of the electronic states", "method": {"name": "r²SCAN, with Löwdin's projections of the states", "program": "our DFT code", "known_error": "In our tests on 61 crystals, our DFT code and VASP agreed within 0.05 eV on a centre and 1 point on a share nine times in ten, but another choice of orbitals often changes a share by 10 to 60% of itself, and typically moves a centre by 0.1 eV, or by 0.3 for an early metal's d and 0.7 for a metal's p."}, "notes": ["Our DFT code projects the states on free atoms' orbitals, made orthogonal by Löwdin's method, and our own script averages over energy, so counts and shares are approximate.", "A shell's centre is the mean energy of the middle 80% of its filled states, over all its element's atoms, and its marks are the means around their 10% and 90% points. Its count includes its share of the bonds, so a formally empty shell has one too.", "What a shell has below the lowest energy that is counted, as in the 2s bands of N, O and F, is left out, so its count can be short.", "In our tests against measurement (in arXiv:1505.05245 and arXiv:2007.11150), r²SCAN put the d states of Zn and Cd 1.6 to 3.2 eV too high.", "Energies are from the valence-band top, and states are counted down to −12 eV, or −17 for Cd 4d. A shell may have gaps between its marks, so its centre is a mean and needn't be a level. Weight in a distant band can pull a mark far out, and the centre too.", "The shares of the highest filled and the lowest empty state are means over any states that are degenerate with them. Those within 0.3 eV can differ, since a flatter band nearby can outweigh that state.", "These states are calculated without spin–orbit coupling, which would split Hf 5d.", "The remaining notes are on the crystal's structure and ground state.", "The gap in r²SCAN is typically 20 to 30% too narrow, by our tests."], "caution": "Some of these results are doubtful; see the notes after them.", "structure": {"cell": {"a": 8.255, "b": 5.374, "c": 7.025, "beta": 93.1}, "sites": [["Cd", "2a", 0, 0, 0], ["Hf", "2c", 0, 0, 0.5], ["P", "4i", 0.3458, 0, 0.2614], ["O", "4i", 0.2343, 0, 0.4292], ["O", "4i", 0.2565, 0, 0.0694], ["O", "8j", 0.044, 0.2648, 0.7162]], "relaxed_in": "r²SCAN", "starting_structure": "a calculated one from the Alexandria database"}, "values": {"filled_shells": {"Cd 4d": {"electrons_per_atom": 9.9, "centre_eV": -6.31, "lower_mark_eV": -7.0, "upper_mark_eV": -4.5}, "Hf 5d": {"electrons_per_atom": 1.7, "centre_eV": -4.42, "lower_mark_eV": -7.7, "upper_mark_eV": -1.5}, "P 3p": {"electrons_per_atom": 1.0, "centre_eV": -5.23, "lower_mark_eV": -6.8, "upper_mark_eV": -2.5}, "O 2p": {"electrons_per_atom": 5.0, "centre_eV": -3.0, "lower_mark_eV": -6.6, "upper_mark_eV": -0.7}}, "shares_within_0.3_eV_of_the_valence_band_top_percent": {"O 2p": 96, "Cd 4d": 1, "P 3p": 1, "Hf 5d": 1, "the rest": 2}, "shares_within_0.3_eV_of_the_conduction_band_bottom_percent": {"Hf 5d": 9, "O 2p": 6, "P 3p": 1, "Cd 4d": 1, "the rest": 83}, "shares_of_the_highest_filled_state_percent": {"O 2p": 96, "Cd 4d": 1, "Hf 5d": 1, "the rest": 2}, "shares_of_the_lowest_empty_state_percent": {"Hf 5d": 6, "O 2p": 4, "P 3p": 1, "Cd 4d": 1, "the rest": 88}}, "ground_state": {"method": "r²SCAN", "program": "our DFT code", "energy_above_hull_meV_per_atom": 27, "magnetic_order": "none"}, "notes_on_the_results": {"notes": ["The rest of the states lies in shells that aren't named, such as most elements' outer s, or in no orbital, as between the atoms. At the conduction-band bottom it is so large that the named shells are a poor description. Most metals' empty p shells aren't projected on, so their neighbours' counts and shares take in part of that weight."]}, "run_times": {"this_property": ["Our DFT code, r²SCAN single point with density of states (12 atoms, 144 k-points, 1,152-point k-mesh for the density of states): 24 s on 16 vCPUs (Intel Xeon)."]}}